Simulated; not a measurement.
{"formula": "SrCa4P8", "space_group": "C2/m", "property": "point defect", "of": {"defect": "interstitial H"}, "method": {"name": "r²SCAN supercell at one k-point, searched from several starting structures in PBEsol, corrected for its size, and set against HSE06's band edges", "program": "VASP 6.6.1, with our DFT code for the band edges and the permittivity, and pydefect 0.10.1 for the correction", "known_error": "Hydrogen's levels were 0.07 eV from measured ones on average in eight semiconductors; formation energies were 0.5 eV off for Schottky and Frenkel pairs, nearly all in halides, and a like calculation of neutral oxygen vacancies was 0.8 eV off."}, "notes": ["Charges from +1 to −1 were calculated, in a supercell of 52 atoms whose images lie 11.0 Å apart. There, at one mean-value k-point, away from Γ, VASP relaxed twelve defect structures with PBEsol, and then, with r²SCAN, the best at each charge that the defect held. A relaxation stops, often at its first step in the second functional, once it is predicted to gain under 4 meV more in the first or 8 meV in the second, and that gain is counted. One that runs out of steps may have up to 50 meV left. The size correction (after Kumagai and Oba) uses a static permittivity of 14.0 to 15.9 by axis.", "H₂ is taken as no richer than at 1000 K and 1 bar, and all else is at 0 K.", "Only its likeliest places were calculated, so a lower one may have been missed. Only the nearest neighbours are listed, so longer bonds may be left out.", "The remaining notes are on the crystal's structure and ground state.", "The gap in r²SCAN is typically 20 to 30% too narrow, by our tests."], "caution": "Some of these results are doubtful; see the notes after them.", "values": {"host_band_gap_eV": 1.87, "stable_charges": [1, -1], "further_charges_may_be_stable": true, "transition_levels": [{"charges": "+1/-1", "above_valence_band_eV": 1.36, "below_conduction_band_eV": 0.51}], "formation_energy_with_fermi_level_at_valence_band_top_eV": {"+1": 0.19, "-1": 2.91}, "formation_energy_with_fermi_level_in_mid_gap_eV": 1.12, "growth_for_these_energies": {"favours_the_defect": "most", "chemical_potentials_from_elements_at_0_K_eV": {"H": -0.71}, "in_equilibrium_with": ["H₂ gas at 1000 K and 1 bar"]}}, "structure": {"cell": {"a": 6.993, "b": 11.929, "c": 7.545, "beta": 107.18}, "sites": [["Sr", "2a", 0, 0, 0], ["Ca", "4g", 0, 0.3262, 0], ["Ca", "4h", 0, 0.1645, 0.5], ["P", "4i", 0.2805, 0, 0.7425], ["P", "4i", 0.4486, 0, 0.3386], ["P", "8j", 0.2221, 0.3453, 0.7332]], "relaxed_in": "r²SCAN", "starting_structure": "a calculated one, made by putting other elements into a structure from the Materials Project or the Crystallography Open Database and relaxing it with the learned potential PET-OMat"}, "ground_state": {"method": "r²SCAN", "program": "our DFT code", "energy_above_hull_meV_per_atom": 7, "magnetic_order": "none"}, "notes_on_the_results": {"notes": ["Aligned by the mean electrostatic potential, HSE06's valence-band top lies 0.32 eV below r²SCAN's, and its conduction-band bottom 0.15 eV above r²SCAN's, whose gap is 1.40 eV with the supercell's settings. Unless it is said below, a deep level stays put while those edges move, so its depth changes by that edge's shift.", "The level (+1/−1) is where those two charges cross, but the charge 0 may be stable between them, since the search for a trapped electron found only one that has at most a quarter of its orbital on any one atom, and whose depth this method can't give. The charge of −1 may not be stable at all, since the state at a charge of 0 may lie lower.", "At a charge of +1, it has 1 P at 1.42 Å. At a charge of −1, it has 3 Ca at 2.20 to 2.53 Å and 1 Sr at 2.35 Å.", "These further numbers aren't settled. A state at a charge of 0 isn't counted, since a carrier might trap itself more deeply. If it is counted, then by r²SCAN's own states, at +1, 0 and −1, (+1/0) lies 0.06 eV inside the conduction band. At a charge of 0 the search for a trapped electron found one that is bound by 0.13 eV, but only 24% of it lies on its leading atom. The distortion that traps the electron costs 1.19 eV, so that its light would peak at 0.55 eV."]}, "run_times": {"this_property": ["Our DFT code, r²SCAN single point (13 atoms, 32 k-points): 6 s on 4 vCPUs (AMD EPYC).", "Our DFT code, HSE06 single point with band energies (13 atoms, 63 k-points, bands at 6 k-points): 4.2 min on 16 vCPUs (AMD EPYC).", "Our DFT code, r²SCAN single point with band energies (13 atoms, 63 k-points, bands at 4 k-points): 9 s on 4 vCPUs (AMD EPYC).", "Our DFT code, r²SCAN DFPT Γ-point phonons, permittivity and Born charges with their ground state (13 atoms, 84 k-points, further k-points of its own for the field's response): 66 s on 16 vCPUs (AMD EPYC).", "pydefect, finite-size charge corrections, 18 runs: 2 to 4 s each on 4 vCPUs, summing to 45 s.", "Its runs, timed or not, include those on the perfect crystal, and any on an element, but not those behind its hull of competing phases."]}}